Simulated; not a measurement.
{"formula": "IrPdPt", "space_group": "P3m1", "property": "optical response and colour of a metal", "method": {"name": "r²SCAN", "program": "dft", "known_error": "In our tests on 21 metals, its reflectance near 633 nm missed the measured one by 4 percentage points in the median, but by 19 to 28 in copper, TiN and AuAl₂, and in an earlier test by 38 in VN."}, "notes": ["The spectrum is that of independent particles, without local fields or spin–orbit coupling. The free electrons' damping isn't calculated, but taken as 0.1 eV. The transitions between bands are smeared by 0.1 eV, and their lifetimes, which would smooth peaks and dips, are left out.", "A reflectance is a flat surface's at normal incidence, and the colour is that of its mirror reflection in daylight. They and ε are means over polarisations. The film is free-standing and has that mean ε, and the sunlight is AM1.5G. The sphere is far smaller than the wavelength, and a value for a range is a mean over photon energy.", "The lowest plasmon is taken as the first energy at which ε₁ rises through zero with an ε₂ under 2, or under 5 if that zero is sharp."], "structure": {"cell": {"a": 2.755, "c": 6.727}, "sites": [["Ir", "1a", 0, 0, 0], ["Pd", "1b", "1/3", "2/3", 0.3271], ["Pt", "1c", "2/3", "1/3", 0.6683]], "relaxed_in": "r²SCAN", "starting_structure": "a calculated one from the Alexandria database"}, "values": {"unscreened_plasma_energy_of_free_electrons_eV": 7.0, "least_unscreened_plasma_energy_over_polarisations_eV": 6.43, "polarisation_of_plasmon_and_onset": "across c", "lowest_plasmon_eV": null, "interband_onset_eV": null, "reflectance_percent": {"450 nm": 72, "550 nm": 77, "633 nm": 79, "650 nm": 80}, "permittivity_at_633_nm": {"ε1": -26, "ε2": 22}, "interband_ε2": {"0.5 eV": 222, "0.75 eV": 124, "1 eV": 70, "1.25 eV": 45, "1.5 eV": 31, "2 eV": 21, "3 eV": 12, "5 eV": 4.7}, "plasmonic_quality_−ε1/ε2_at_633_nm": 1.2, "colour_CIELAB": {"L*": 90, "a*": -1, "b*": 4, "C*": 4}, "sunlight_absorbed_by_an_opaque_piece_percent": 18, "daylight_through_a_10_nm_film_percent": 16, "width_of_hyperbolic_range_eV": 0.0, "absorption_of_a_small_sphere_in_water_um2_per_um3": {"400 to 700 nm": 9.9, "700 to 1350 nm": 1.5}, "mean_interband_ε2_from_800_to_2500_nm": 87}, "ground_state": {"method": "r²SCAN", "program": "dft", "energy_above_hull_meV_per_atom": 94, "magnetic_order": "none"}, "notes_on_the_results": {"notes": ["The free electrons' plasma energy is 7.00 eV (7.3 across c and 6.4 along c). The plasmon is given for light polarised across c, where the crystal conducts best. That polarisation's ε₁ first rises through zero at 7.19 eV, but with an ε₂ of 3.2 that is too damped to count as a plasmon. With such a loss a zero counts only if its width is under a fifth of its energy, and this one's width is 6.00 eV. That polarisation has no plasmon up to 24 eV.", "For light polarised across c, the ε₂ of the transitions between bands is already over 1 at 0.3 eV, the lowest energy that is looked at, so no onset is given.", "At 633 nm, depending on the polarisation, it reflects 78% across c and 82% along c, a contrast of 3 points by the unrounded values.", "The absorption of a small sphere of it in water has no strong, clear peak between 0.5 and 5 eV, but rises to 107 μm² per μm³ by 5 eV. The sphere's plasmon needs ε₁ near −3.5 and a small ε₂.", "From 7.19 eV to 7.25 eV, ε₁ is negative for one polarisation and positive for another. But to count as hyperbolic it has to be larger in size than ε₂ in both, and no such range is 0.05 eV wide. Within that stretch it comes nearest at 7.22 eV, where ε is 0.04 + 3.2i across c and −0.03 + 3.1i along c."]}, "run_times": {"this_property": ["r²SCAN single point with independent-particle optics (3 atoms, 1,701 k-points, 60 bands, k·p interpolation between the k-points): 79 s on 4 vCPUs (Intel Xeon)."]}}